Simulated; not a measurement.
{"formula": "MnSb2O6", "space_group": "P4_2/mnm", "property": "band gap", "method": {"name": "HSE06, without phonons or spin–orbit coupling, but for the values that name the coupling", "program": "dft", "known_error": "In our tests on eight chalcogenides of divalent manganese, HSE06 missed the measured gap by 0.3 eV on average, and was about 1 eV too narrow in the one oxide."}, "notes": ["Whether the gap is direct is judged in the zone of the magnetic cell, which is twice as large as the crystal's primitive cell and folds its bands.", "HSE06 can hold up moments and open a false gap in a compound that is really a metal, as many with one d electron or a mixed valence are.", "That is with the moments along c, and is only an estimate, since a magnet's band edges may be other states in the two methods.", "The remaining notes are on the crystal's structure and ground state.", "r²SCAN+U can choose the wrong magnetic order, or give one to a crystal that really has none."], "caution": "The crystal's structure or ground state is in some doubt; see the notes after the results.", "values": {"band_gap_eV": 0.96, "gap_type": "direct", "least_direct_gap_eV": 0.96, "band_gap_with_spin_orbit_eV": 0.97, "sizes_of_the_largest_moments_within_atomic_spheres_μB": {"Mn": 4.2}}, "measured": ["Measured on Mn(SbO3)2 (P321): band gap 1.78 eV (nanostructure, photoacoustic spectroscopy).", "Measured on MnSb2O6 (trigonal chiral P321): ordered moment 4.6 μB (for Mn, 2.6 K, neutron powder diffraction).", "Measured on Mn(SbO3)2 (P321): ordered moment 4.12 μB (for Mn, 6 K, neutron powder diffraction)."], "structure": {"cell": {"a": 4.732, "c": 9.423}, "sites": [["Mn", "2a", 0, 0, 0], ["Sb", "4e", 0, 0, 0.3323], ["O", "4f", 0.3151, 0.3151, 0], ["O", "8j", 0.2979, 0.2979, 0.3228]], "relaxed_in": "r²SCAN+U (U = 1.7 eV on Mn)", "starting_structure": "a calculated one from the Alexandria database"}, "ground_state": {"method": "r²SCAN+U", "program": "dft", "energy_above_hull_meV_per_atom": 9, "band_gap_eV": 0.14, "band_gap_with_spin_orbit_eV": 0.15, "magnetic_order": "antiferromagnetic"}, "notes_on_the_results": {"notes": ["The gap with spin–orbit coupling is HSE06's, plus the 0.01 eV that the coupling adds to the gap in r²SCAN+U on this structure.", "The coupling changes the ground state's gap by at most a third, and on average narrows its direct gaps by under a third of the least one, so the bands are taken not to be inverted by it.", "The remaining notes are on the crystal's structure and ground state.", "The crystal lies 9 meV per atom above another structure of this formula, a measured one (COD 1530956) in space group P321.", "The ground state's band edges weren't searched for again with spin–orbit coupling, so its gap with that may be too wide."]}, "run_times": {"this_property": ["HSE06 single point with band energies, 3 runs (36 atoms, 45 k-points, spin-polarised): from 58 s to 2.1 min (both of those: bands at 8 k-points) on 32 vCPUs (AMD EPYC), summing to 5.0 min.", "PBEsol+U single point, 2 runs (36 atoms, 12 k-points, spin-polarised): 14 to 15 s each on 4 vCPUs (AMD EPYC).", "PBEsol+U search for the lowest filling of the orbitals (36 atoms, 12 k-points, spin-polarised, light settings): 15 s on 4 vCPUs (AMD EPYC).", "Together these used 2.7 vCPU-hours."]}}